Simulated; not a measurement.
{"molecule": "Pd(PMe3)", "what": "The cross section and rate for the ionisation of (trimethylphosphine)palladium by electrons, with its polarisability, in the gas", "formula": "C3H9PPd", "ligands": {"PMe3": "trimethylphosphine"}, "about": "Each species is calculated as one molecule in vacuum, in its lowest form found. Molecules are chosen to fill series, and some have never been made.", "series": ["The ions of M(PMe3), in the gas", "The ions of PdL (L neutral), in the gas"], "method": {"structure": "The lowest form found of the neutral, a singlet, from starts that the learned potential OrbMol-v2 proposed. It was relaxed in ωB97X-D3(BJ), in PySCF.", "cross_section": "The binary-encounter-Bethe (BEB) model of Kim and Rudd (Phys. Rev. A 50, 3954), a formula with no fitted constant, on the binding and kinetic energies of Hartree–Fock orbitals from PySCF 2.15.1. Those are in def2-TZVP. The level with the largest share (97%) of the orbital that ωB97X-D3(BJ)'s ion lacks is moved to ωB97M-V's vertical ionisation energy, as is any that lies above that, and the others keep Hartree–Fock's energies, which are often too deep. The rates depend strongly on those levels, so they're rougher than the peak. It's the total over all the ions that a collision gives, but leaves out excitation followed by autoionisation. Orbitals of like energies are listed together. Atoms beyond Ne have that basis uncontracted, and SBKJC core potentials, after Huo and Kim (Chem. Phys. Lett. 319, 576). Ionisation from those cores is left out.", "on_G₀W₀'s_levels": "The same sum, on ωB97X-D3(BJ)'s orbitals in that basis, with their binding energies from PySCF's G₀W₀ (density-fitted, by analytic continuation), and with no level moved. Each estimates a band of the photoelectron spectrum, without spin–orbit coupling, though beyond about 20 eV a real band often breaks up into satellites. Levels that DFT puts deeper than 40 eV only keep DFT's energies, and are marked so. A level's make-up is Löwdin's, in the free atoms' orbitals.", "dipole_and_polarisability": "ωB97M-V without its VV10 term, in PySCF, with all electrons in x2c-TZVPPall and diffuse functions. The polarisability is the electronic part alone, from the dipole in small static fields."}, "checks_against_measurements": ["On 1 measured peak cross section of a transition metal's compound, BEB on Hartree–Fock's levels is off by 0.30 Å² (2.0%), but that is too few to judge. BEB on G₀W₀'s levels is off by 9.7%.", "The rates, and the cross sections away from the peak, aren't checked.", "On 23 measured first photoelectron bands of transition metals' compounds (mostly closed shells), G₀W₀ is off by a mean of 0.25 eV (2.6%) and at most 0.7 eV, which passes the limit of 5% that was set beforehand. Their deeper levels aren't checked.", "On 16 measured polarisabilities (of hydrides, halides, three metallocenes and OsO4), ωB97M-V is off by a mean of 0.31 Å³ (3.6%), which passes the limit of 6% that was set beforehand, as do its trends. It had no case like this one, so this counts as unchecked."], "vertical_ionisation_energy_eV": {"ωB97M-V": 6.78, "PBE0-D3(BJ)": 6.76, "r²SCAN-D4": 6.85, "B2GP-PLYP-D3(BJ)": 7.03, "CCSD(T)": 7.01}, "Hartree–Fock_orbitals_[binding_eV,kinetic_eV,electrons]": [[7.1, 47.5, 2, "moved to the ionisation energy"], [9.2, 80.0, 4], [9.4, 75.5, 4], [11.7, 46.6, 2], [12.6, 30.0, 4], [14.5, 27.5, 2], [15.0, 26.4, 4], [15.8, 24.1, 4], [16.3, 22.7, 2], [19.6, 22.5, 2], [25.4, 33.5, 4], [27.9, 25.0, 2], [65.7, 69.9, 6], [104.9, 44.4, 2], [305.3, 435.9, 6]], "BEB_cross_section_Å²": {"8 eV": 0.31, "10 eV": 1.06, "12 eV": 2.21, "15 eV": 4.29, "20 eV": 8.49, "30 eV": 14.3, "50 eV": 18.8, "70 eV": 19.7, "100 eV": 19.1, "200 eV": 15.2, "500 eV": 8.99, "1000 eV": 5.46}, "its_peak": {"eV": 72, "Å²": 19.7}, "BEB_rate_coefficient_for_Maxwellian_electrons_m³_per_s": {"kT = 2 eV": {"value": 1.3e-15, "with_the_methods'_highest_and_lowest_ionisation_energies": [1.2e-15, 1.3e-15]}, "kT = 3 eV": {"value": 7.1e-15, "with_the_methods'_highest_and_lowest_ionisation_energies": [6.7e-15, 7.2e-15]}, "kT = 5 eV": {"value": 3.5e-14, "with_the_methods'_highest_and_lowest_ionisation_energies": [3.4e-14, 3.5e-14]}, "kT = 10 eV": {"value": 1.5e-13, "with_the_methods'_highest_and_lowest_ionisation_energies": [1.5e-13, 1.5e-13]}}, "on_G₀W₀'s_levels": {"G₀W₀_levels_[binding_eV,kinetic_eV,electrons,make-up]": [[6.7, 50.3, 2, "51% Pd 4d, 22% P 3p"], [7.5, 79.3, 4, "100% Pd 4d"], [7.9, 74.8, 4, "93% Pd 4d"], [10.6, 43.2, 2, "39% Pd 4d, 34% P 3p"], [11.8, 30.2, 4, "58% C 2p, 20% P 3p"], [13.6, 28.2, 2, "58% C 2p, 40% H 1s"], [14.0, 26.8, 4, "59% C 2p, 36% H 1s"], [14.8, 24.3, 4, "58% C 2p, 30% H 1s"], [15.2, 22.8, 2, "56% C 2p, 30% H 1s"], [17.7, 23.3, 2, "38% C 2p, 28% P 3s"], [22.3, 34.4, 4, "52% C 2s, 36% H 1s"], [24.1, 24.6, 2, "41% C 2s, 24% H 1s"], [57.7, 70.5, 6, "100% Pd 4p", "DFT's"], [92.9, 45.2, 2, "99% Pd 4s", "DFT's"], [279.3, 435.5, 6, "99% C 1s", "DFT's"]], "BEB_cross_section_Å²": {"8 eV": 0.49, "10 eV": 2.05, "12 eV": 3.63, "15 eV": 6.42, "20 eV": 11.4, "30 eV": 17.9, "50 eV": 22.6, "70 eV": 23.3, "100 eV": 22.3, "200 eV": 17.6, "500 eV": 10.3, "1000 eV": 6.22}, "its_peak": {"eV": 68, "Å²": 23.3}, "BEB_rate_coefficient_for_Maxwellian_electrons_m³_per_s": {"kT = 2 eV": 2.2e-15, "kT = 3 eV": 1.1e-14, "kT = 5 eV": 4.9e-14, "kT = 10 eV": 2e-13}, "agreement": "Its first level, at 6.68 eV, is 2% below ωB97M-V's vertical ionisation energy without its spin–orbit shift. Its peak is 18% above that on Hartree–Fock's levels, and its rate at kT = 3 eV is 55% above theirs."}, "in_ωB97M-V": {"dipole_moment_D": 0.92, "mean_polarisability_Å³": 15.0}, "atoms_in_ωB97X-D3(BJ)_Å": "Pd 0.000 0.000 0.000; C -0.549 3.360 -0.310; P 0.649 1.998 -0.549; C 2.111 2.669 0.322; C 1.133 2.269 -2.293; H -0.838 3.407 0.750; H -0.126 4.331 -0.617; H -1.455 3.155 -0.900; H 2.971 2.005 0.152; H 2.359 3.685 -0.027; H 1.910 2.694 1.403; H 1.446 3.311 -2.469; H 0.283 2.028 -2.947; H 1.961 1.592 -2.549", "run_times": ["ωB97X-D3(BJ) relaxations of a neutral species, with its vibrations, and its single points in four functionals and with spin–orbit coupling, and its ions at that structure, its Hartree–Fock orbitals and its dipole in small fields, in PySCF (14 atoms): 354 s on 8 vCPUs (AMD EPYC).", "ωB97X-D3(BJ) single points of a neutral and its cation, with the neutral's Hartree–Fock orbitals and G0W0 levels, in PySCF (14 atoms): 78 s on 4 vCPUs (Intel Xeon)."]}